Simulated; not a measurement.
{"series": "CH2C* → CHC* + H* on Rh(111)", "what_changes": "the layer that covers the face", "about": "These values are gathered from the members' own records, and the series may have further members that aren't given here. A pair of members is compared in the methods that have both. The methods disagree on it if two put it in opposite orders, each by more than any stated margin, and it's otherwise too close to tell if one is within that margin. Signs are counted likewise. A percentage is null where the mean size is within the margin. Agreement between methods doesn't show that they're right.", "quantities": [{"quantity": "the top above the reactants, in eV", "methods_and_checks": ["Plane-wave PAW DFT. rev-vdW-DF2 made the structures and vibrations, from starts that learned potentials proposed, and r²SCAN+rVV10, optB88-vdW and RPBE are single points on those structures. optB88-vdW is close kin to rev-vdW-DF2, so their agreement shows little. RPBE has no dispersion, so it binds large fragments too weakly, to the slab and to each other. A star marks what is adsorbed. Energies are electronic, with no zero-point energy unless they say so. PET-MAD ran with D3 dispersion. A covered cell keeps its whole layer, and no barrier to getting through that is counted. Against 15 barriers of small molecules on Ru, Rh, Ir and NiAl, derived from measurements (three are those of functionals that match molecular beams, one of them RPBE), the mean absolute error was 0.41 eV (46% of the mean size) in rev-vdW-DF2, 0.50 (55%) in r²SCAN+rVV10, 0.35 (39%) in optB88-vdW and 0.16 (18%) in RPBE. On average rev-vdW-DF2 put the 7 from the gas 0.56 eV (77%) too low, the 5 splittings on the surface 0.29 eV (31%) too low and the 3 recombinations 0.28 eV (22%) too high. In rev-vdW-DF2, 29 differences between them of over 0.2 eV (0.87 on average) were 58% off, and 86% had the right sign. So rev-vdW-DF2 missed our pass mark (0.2 eV and 25%, with differences under 50% off and 85% right in sign). RPBE met it. Trends between faces are barely tested. No measured case had a halogen, a precursor or a large ligand, or was on Mo or a silicide. That check is of clean faces. Among spectators only two values were checked, water's binding among O on Ru and CO's barrier to burning among O on Rh (with 0.44 of a layer, against the measured 0.5), and the mean absolute error was 0.18 eV (20% of the mean size) in rev-vdW-DF2, 0.33 (37%) in r²SCAN+rVV10, 0.18 (21%) in optB88-vdW and 0.27 (30%) in RPBE. These are too few for a pass."], "members": [{"member": "none", "rev-vdW-DF2": 1.2, "r²SCAN+rVV10": 1.17, "optB88-vdW": 1.34, "RPBE": 1.34}, {"member": "CO*, 6 in the cell, or 6.0 a nm²", "rev-vdW-DF2": 1.35, "r²SCAN+rVV10": 1.35, "optB88-vdW": 1.43, "RPBE": 1.43}], "agreement": {"margin": 0.05, "all methods but RPBE": {"on_each_member's_sign": {"agree": 2, "disagree": 0}, "on_each_pair's_order": {"agree": 1, "disagree": 0}}, "all methods": {"on_each_member's_sign": {"agree": 2, "disagree": 0}, "on_each_pair's_order": {"agree": 1, "disagree": 0}}, "r²SCAN+rVV10 against rev-vdW-DF2": {"on_each_member's_sign": {"agree": 2, "disagree": 0}, "on_each_pair's_order": {"agree": 1, "disagree": 0}, "mean_difference": -0.015, "mean_absolute_difference_as_percent_of_the_mean_size": 1.2, "mean_absolute_difference_in_changes_between_members_as_percent_of_their_mean_size": 20.0}, "optB88-vdW against rev-vdW-DF2": {"on_each_member's_sign": {"agree": 2, "disagree": 0}, "on_each_pair's_order": {"agree": 1, "disagree": 0}, "mean_difference": 0.11, "mean_absolute_difference_as_percent_of_the_mean_size": 8.6, "mean_absolute_difference_in_changes_between_members_as_percent_of_their_mean_size": 40.0}, "RPBE against rev-vdW-DF2": {"on_each_member's_sign": {"agree": 2, "disagree": 0}, "on_each_pair's_order": {"agree": 1, "disagree": 0}, "mean_difference": 0.11, "mean_absolute_difference_as_percent_of_the_mean_size": 8.6, "mean_absolute_difference_in_changes_between_members_as_percent_of_their_mean_size": 40.0}}}]}